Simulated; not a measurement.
{"fragment": "Ru(EtCp)(dmpd)", "formula": "RuC14H20", "covered_by": "H*, 20 in the cell, or 11.8 a nm²", "abbreviations": {"dmpd": "2,4-dimethylpentadienyl, C7H11", "EtCp": "ethylcyclopentadienyl, C7H9"}, "face": "Ru(10-15)", "about": "Part of a network of reactions for the thermal atomic layer deposition of Ru on itself. The slab was cut from the crystal at rev-vdW-DF2's lattice (a = 2.711, c = 4.276 Å), and is 7.2 Å thick, with its lowest 50% of atoms held. It has narrow (0001) terraces, between steps of both close-packed sorts. In rev-vdW-DF2's tests of this slab with Cl, CO and an adatom, a finer k-mesh than the energies' moved an energy of adsorption by up to 0.01 eV (0.6%), a wider cell (where the site was the same) by 0.01 eV (0.6%), and more held layers by 0.13 eV (7.0%), where the percentages are of those energies' mean size.", "method": "Plane-wave PAW DFT in our DFT code. rev-vdW-DF2 made the structures and vibrations, from starts that learned potentials proposed, and r²SCAN+rVV10, optB88-vdW and RPBE are single points on those structures. optB88-vdW is close kin to rev-vdW-DF2, so their agreement shows little. RPBE has no dispersion, so it binds large fragments too weakly, to the slab and to each other. A star marks what is adsorbed. Energies are electronic, with no zero-point energy unless they say so. PET-MAD ran with D3 dispersion. The slab is Ru100, with its lowest 50 atoms held, in a cell of 1.69 nm² by 30 Å, with a dipole correction. Its k-mesh is 2×2 shifted for structures and 2×2 shifted for energies, which are extrapolated from a Gaussian smearing of 0.2 eV. Each energy had a search for lower electronic states. rev-vdW-DF2's also tested for a magnet, and the other methods have spin only where it found one. In a bond or a structure the slab's atoms are marked (s) and the layer's (l), and z is from the slab's highest atom under the layer alone. Atoms count as bonded within 1.22 times the sum of their covalent radii plus 0.1 Å, and hollows of different stacking aren't told apart. Wavenumbers are with the slab held still, so by the reduced mass the stretch of a bond to one of its atoms is too low, by up to about half where that atom is much the lighter. The layer is held still too, so the stretch of a heavy atom's bond to one of its light atoms can be several times too low. The layer's copies are spectators, and whatever the equation names is added to them. Every structure has that same count, which stay whole on the slab but are arranged anew, and its energy is taken against the layer alone, as its own search arranged it, which needn't be the lowest way. What is added can squeeze the spectators into the rest of a small cell, which can cost more than on a wide face at this coverage. Only a metal atom that is added, bare or in a complex, may bond to spectators, and not if one of its ligands is their like. Any other bond to one counts as another species, and so as another step. Whether such a layer would form, or last at a process's temperature, isn't tested here.", "the_layer_alone_in_rev-vdW-DF2": {"copies_by_their_bonds": {"H to 3 Ru": 10, "H to 2 Ru": 10}}, "known_errors": ["Against 9 binding energies of H, O and small molecules on Ru, Rh and Ir, derived from measurements, the mean absolute error was 0.33 eV (29% of the mean size) in rev-vdW-DF2, 0.49 (43%) in r²SCAN+rVV10, 0.33 (29%) in optB88-vdW and 0.29 (25%) in RPBE. In rev-vdW-DF2, all of them were too strong. RPBE's error is mostly that of NH₃ and two alkanes, which it binds too weakly or not at all. In rev-vdW-DF2, 7 differences between them of over 0.2 eV (0.61 on average) were 25% off, and 100% had the right sign. So rev-vdW-DF2 missed our pass mark (0.2 eV and 25%, with differences under 50% off and 85% right in sign). Trends between faces are barely tested. No measured case had a halogen, a precursor or a large ligand, or was on Mo or a compound.", "In all 26 whole reactions that were checked against tabulated enthalpies (of metal halides, carbonyls and RuO₄), all four methods put the way from the gaseous precursor to the film too far uphill, by a mean 1.6 to 1.9 eV a molecule (47% to 57% of the mean size). Their spread doesn't show this error, and how it's shared among the steps is unknown.", "That check is of clean faces. Among spectators only two values were checked, water's binding among O on Ru and CO's barrier to burning among O on Rh (with 0.44 of a layer, against the measured 0.5), and the mean absolute error was 0.18 eV (20% of the mean size) in rev-vdW-DF2, 0.33 (37%) in r²SCAN+rVV10, 0.18 (21%) in optB88-vdW and 0.27 (30%) in RPBE. These are too few for a pass.", "A lower arrangement may exist. A fragment that is no step's reactant has seldom had such a start.", "Of 161 random states and tops on covered faces, a search twice as long from another seed found one lower by over 0.1 eV for 29 (18%), by 1.12 eV at most, and only a higher one for 25. It found one for 1 of the 2 that had none.", "In 14 random cases with no spin in the narrower cells, VASP's r²SCAN+rVV10 gave the saddles' heights over their two ends within 0.008 eV of this program's on average (1.0% of their mean size), and 0.04 eV at worst."], "search": "The learned potential PET-MAD relaxed 56 starts, and then 32 changes to the lowest. The starts brought the free molecule down onto the layer or into a hole in it, or took its poses from the clean face, so a lower form may lie behind a barrier. One more had DFT's state on the clean face, held while the spectators settled. Another learned potential relaxed the lowest again. DFT relaxed 7 of the proposed structures. The given state is from one that was taken from the path of a step.", "reaction": "Ru(EtCp)(dmpd)(g) → Ru(EtCp)(dmpd)*", "its_energy_eV": {"covered": {"rev-vdW-DF2": -2.8, "r²SCAN+rVV10": -3.3, "optB88-vdW": -2.76, "RPBE": 0.14, "range": "3.44 eV, 153% of their mean size (0.54 eV without RPBE)", "signs": "differ, but only by RPBE's"}, "clean": {"r²SCAN+rVV10": -4.7, "optB88-vdW": -4.17, "RPBE": -1.54}}, "rise_from_the_clean_face_eV": {"r²SCAN+rVV10": 1.4, "optB88-vdW": 1.41, "RPBE": 1.68, "signs": "agree"}, "entrance": "PET-MAD pressed the molecule through the layer onto the slab and lifted it off in several ways, and DFT relaxed only the highest point of the lowest one or two, with the height of its centre held and springs that keep its bonds from stretching far, which can raise it. A point whose layer then moved by over 0.8 Å is passed over, so the easiest way in may be lower. It lay 3.5 Å from the slab, and at -0.27 eV against the free molecule in rev-vdW-DF2. So no clear barrier over the gas was seen, but the potential may hide one further in.", "in_rev-vdW-DF2": {"bonded": "Ru to 3 Ru; C to 1 Ru (×3); C to 2 Ru; Ru to a spectator's H (×2)", "bonded_on_the_clean_face": "Ru to 3 Ru; C to 1 Ru (×4)", "bonds_to_the_slab_Å": {"Ru1–Ru(s)": [2.73, 2.8, 2.92], "C2–Ru(s)": [2.22], "C5–Ru(s)": [2.15], "C10–Ru(s)": [2.45, 2.46], "C12–Ru(s)": [2.23]}, "own_bonds_Å": {"C2–C5": 1.42, "C5–C6": 1.51, "C5–C10": 1.46, "C10–C12": 1.45, "Ru1–C13": 2.18, "C12–C13": 1.46, "C12–C16": 1.52, "C20–C24": 1.53, "Ru1–C27": 2.31, "C24–C27": 1.49, "Ru1–C28": 2.24, "C27–C28": 1.43, "Ru1–C30": 2.23, "C28–C30": 1.44, "Ru1–C32": 2.25, "C30–C32": 1.42, "Ru1–C34": 2.29, "C27–C34": 1.43, "C32–C34": 1.43}, "bader_charge_e": 0.11, "bader_charges_e": {"Ru1": 0.53, "C2": -0.15, "C5": -0.08, "C6": 0.03, "C10": -0.14, "C12": -0.08, "C13": -0.11, "C16": 0.02, "C20": 0.03, "C24": 0.06, "C27": -0.06, "C28": -0.1, "C30": -0.09, "C32": -0.1, "C34": -0.11}, "work_function_eV": {"the_layer_alone": 5.53, "with_it": 4.17}, "wavenumbers_cm-1": "46 61 64 82 89 103 120 123 141 163 175 186 205 210 217 220 227 244 269 316 321 330 340 355 382 400 425 428 522 532 557 587 600 641 725 742 760 783 803 805 818 843 857 881 885 899 899 951 969 972 985 996 998 1005 1029 1036 1043 1053 1056 1077 1173 1196 1212 1237 1239 1294 1310 1339 1348 1350 1353 1359 1373 1377 1396 1403 1413 1415 1424 1427 1439 1442 1445 1461 1466 2794 2907 2908 2937 2963 2967 2985 2987 3002 3006 3008 3028 3034 3048 3058 3063 3094 3103 3129 3145", "to_the_nearest_spectators_Å": ["Ru1–H(l) 1.71", "Ru1–H(l) 1.77", "H19–H(l) 1.90"], "structure_Å": "Ru1 0.00 0.00 1.81; C2 -2.67 3.69 1.91; H3 -1.66 3.27 1.94; H4 -2.75 4.72 2.26; C5 -3.84 2.87 1.97; C6 -5.12 3.41 2.55; H7 -6.00 2.98 2.04; H8 -5.18 3.12 3.61; H9 -5.18 4.50 2.48; C10 -3.83 1.47 1.58; H11 -4.83 1.10 1.33; C12 -2.96 0.40 2.02; C13 -1.79 0.66 2.86; H14 -1.65 1.71 3.12; H15 -1.83 0.04 3.77; C16 -3.63 -0.93 2.29; H17 -4.01 -0.91 3.33; H18 -2.92 -1.77 2.21; H19 -4.48 -1.14 1.63; C20 2.80 -3.41 3.42; H21 3.54 -3.10 2.66; H22 3.16 -3.07 4.40; H23 2.77 -4.51 3.43; C24 1.41 -2.85 3.10; H25 1.10 -3.24 2.11; H26 0.67 -3.21 3.82; C27 1.39 -1.36 3.07; C28 0.63 -0.49 3.90; H29 -0.08 -0.82 4.66; C30 0.98 0.88 3.61; H31 0.60 1.77 4.10; C32 1.94 0.85 2.56; H33 2.43 1.72 2.12; C34 2.19 -0.52 2.23; H35 2.92 -0.88 1.50; Ru(s) 0.34 0.54 -0.91; Ru(s) -2.14 0.72 -0.04; Ru(s) -0.87 -1.69 -0.15; Ru(s) -3.42 3.20 -0.12; H(l) -0.91 -1.44 1.63; H(l) -0.38 1.37 0.76; H(l) -5.14 -0.82 -0.12"}, "run_times": ["a search for a fragment's layers with the learned potential PET-MAD (140 atoms): 1,670 s on 16 vCPUs (AMD EPYC).", "anneals by molecular dynamics, and relaxations with a learned potential, and not DFT (120 atoms): 63 s on one shared H100.", "relaxations with a learned potential, and not DFT, 2 runs (120 to 155 atoms): 1 to 3 s each on one shared H100.", "rev-vdW-DF2 relaxation of a slab in our DFT code, 11 runs (120 to 155 atoms): 158 to 2,794 s each on 16 vCPUs (AMD EPYC, Intel Xeon).", "rev-vdW-DF2 single point on a slab in our DFT code, with a search for lower electronic states, 5 runs (120 to 155 atoms): 87 to 3,539 s each on 16 vCPUs (AMD EPYC, Intel Xeon).", "a search for a fragment's poses with the learned potential PET-MAD (135 atoms): 2,777 s on 16 vCPUs (AMD EPYC).", "a search for a fragment's poses among spectators with the learned potential PET-MAD, 2 runs (155 atoms): 1,412 to 1,692 s each on 16 vCPUs (AMD EPYC).", "a search for spectators' places around a held fragment with the learned potential PET-MAD (155 atoms): 239 s on 16 vCPUs (Intel Xeon).", "r²SCAN+rVV10 single point on a slab in our DFT code, with a search for lower electronic states, 3 runs (120 to 155 atoms): 457 to 1,753 s each on 16 vCPUs (AMD EPYC, Intel Xeon).", "optB88-vdW single point on a slab in our DFT code, with a search for lower electronic states, 3 runs (120 to 155 atoms): 109 to 201 s each on 16 vCPUs (AMD EPYC, Intel Xeon).", "RPBE single point on a slab in our DFT code, with a search for lower electronic states, 3 runs (120 to 155 atoms): 70 to 171 s each on 16 vCPUs (AMD EPYC, Intel Xeon).", "rev-vdW-DF2 force constants of an adsorbate by finite differences in our DFT code, 6 runs (155 atoms): 1,396 to 2,260 s each on 16 vCPUs (AMD EPYC, Intel Xeon).", "rev-vdW-DF2 relaxation with a molecule's height held in our DFT code, with the learned potential PET-MAD choosing the steps, 2 runs (155 atoms): 629 to 1,202 s each on 16 vCPUs (AMD EPYC)."]}